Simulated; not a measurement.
{"formula": "Ta2AlC", "space_group": "P6_3/mmc", "property": "electron–phonon coupling and superconductivity", "method": {"name": "Harmonic phonons and their coupling to the electrons by linear response in PBEsol, with spin–orbit coupling, and then the isotropic Eliashberg equations, with an assumed μ* of 0.13, the conventional value (arXiv:cond-mat/9604124), which we take at the phonons' root mean square energy", "program": "dft", "known_error": "In our tests on 11 heavy superconductors it gave 0.4 to 3.4 times the measured transition temperatures, and typically 0.8 times."}, "notes": ["The mesh of phonons stands for a supercell 12 Å wide. The electrons' smearing of 0.4 eV, with which the phonons were calculated, can hide a weak charge-density wave. For the sums over the Fermi surface, the phonons and their coupling were interpolated onto a much denser mesh.", "A transition temperature of zero means that none was found down to 0.1 K.", "It's in PBEsol since the DFT code's linear response in r²SCAN doesn't take spin–orbit coupling."], "caution": "Some of these results are doubtful; see the notes after them.", "structure": {"cell": {"a": 3.075, "c": 13.932}, "sites": [["Ta", "4f", "1/3", "2/3", 0.5904], ["Al", "2c", "1/3", "2/3", 0.25], ["C", "2a", 0, 0, 0]], "relaxed_in": "r²SCAN", "starting_structure": "a calculated one from the Materials Project"}, "values": {"electron_phonon_coupling_lambda": 0.33, "lambda_by_the_element_that_moves": {"Ta": 0.23, "Al": 0.05, "C": 0.05}, "three_lowest_branches_share_of_lambda_percent": 23, "most_strongly_coupled_share_of_the_zone_that_gives_half_of_lambda_percent": 35, "superconducting_temperature_K": 0.0, "superconducting_temperature_at_other_mu_star_K": {"0.10": 0.25, "0.16": 0}, "superconducting_temperature_anisotropic_K": 0.0, "sommerfeld_coefficient_with_phonon_enhancement_mJ_per_K2_per_mol_of_formula_units": 4.8, "states_of_both_spins_at_fermi_level_per_eV_per_atom": 0.38, "plasma_energy_eV": 4.8, "root_mean_square_fermi_speed_1e6_m_per_s": 0.57, "coupling_weighted_logarithmic_mean_phonon_energy_meV": 22, "coupling_weighted_root_mean_square_phonon_energy_meV": 37, "lambda_times_mean_square_phonon_energy_meV2": 460, "phonon_energy_below_which_half_of_lambda_lies_meV": 18, "highest_phonon_energy_meV": 87}, "measured": ["Measured: Sommerfeld coefficient 1.77 mJ/(K²·mol of atoms) (211 MAX phase, low-temperature heat capacity)."], "ground_state": {"method": "r²SCAN", "program": "dft", "energy_above_hull_meV_per_atom": 5, "magnetic_order": "none"}, "notes_on_the_results": {"notes": ["The values aren't for the structure given, but for the one to which it relaxes again in PBEsol without spin–orbit coupling, where its volume is 1.0% smaller.", "The density of states is averaged over much less than 0.1 eV, and a mean over that range differs from it.", "With an eighth of the points on the mesh for the Fermi surface, λ comes out 4% higher. The full mesh's density of states is within 3% of the converged one. The phonons' own mesh wasn't refined. At q = (0, 0, 0.5) and q = (0.5, 0, 0.5) in the reciprocal axes of the cell that is given, where a distortion would double the primitive cell, the phonons are merely interpolated, so an instability there could be missed."]}, "run_times": {"this_property": ["PBEsol single point, 2 runs (8 atoms): 4 s (128 k-points) and 8 s (1,024 k-points) on 4 vCPUs (AMD EPYC).", "PBEsol relaxation, 2 runs (8 atoms): 9 s (432 k-points, 6 steps) and 13 s (1,024 k-points, 4 steps) on 4 vCPUs (AMD EPYC).", "PBEsol+SOC DFPT electron–phonon coupling with its ground state, Boltzmann resistivity and Eliashberg equations (8 atoms, 432 k-points, 16-point q-mesh, 8,192-point fine k- and q-mesh): 75 min on 60 vCPUs (Intel Xeon).", "Together these used 75 vCPU-hours."]}}